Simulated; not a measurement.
{"formula": "PbInF4", "space_group": "P-1", "property": "relaxed structure and formation energy", "method": {"name": "r²SCAN", "program": "dft", "known_error": "On oxides and halides in our tests, it missed measured formation enthalpies by 0.07 eV per atom and volumes by 1% on average. Its competing phases and elements may have used any of our builds. Put on one zero, their energies agreed within 0.13 meV per atom in nine of ten, but about one magnetic run in fifty ended in another state."}, "notes": ["The values with spin–orbit coupling rest on a further run, with no atom moved. All the others leave it out. In our tests on four compounds of Pb, formation energies lay 0.12 eV per atom below measured enthalpies on average without the coupling, and 0.03 below with it.", "The hull is built from a list of measured and predicted phases of these elements, in the same method. Most of those were relaxed by a learned potential and then loosely by DFT, which in a few left the potential's cell as it was.", "Without spin–orbit coupling, which lowers free atoms of Tl, Pb, Bi and Po, the cohesive energy is too high.", "A label such as In1 counts that element's sites, in the structure's order.", "The formation energy is relative to fcc Pb, tetragonal In and F₂ molecules.", "Our list of phases has no other structure of this formula, so none was compared.", "Without spin–orbit coupling, the gap in r²SCAN of a halide of Tl or Pb is typically about 10% too narrow.", "With spin–orbit coupling a gap in r²SCAN is usually too narrow, so it needn't be nearer the real one than the gap without."], "values": {"formation_energy_eV_per_atom": -2.49, "energy_above_hull_meV_per_atom": 64, "cohesive_energy_eV_per_atom": 3.95, "band_gap_eV": 3.07, "gap_is_direct": false, "least_direct_gap_eV": 3.1, "density_g_per_cm3": 6.47, "volume_Å3_per_atom": 17.04, "magnetic_order": "none", "formation_energy_with_spin_orbit_eV_per_atom": -2.426, "band_gap_with_spin_orbit_eV": 2.8, "least_direct_gap_with_spin_orbit_eV": 2.83, "dimensions_of_bonding": 3, "is_polar": false, "nearest_neighbours_Å": {"In–F": 2.07, "Pb–F": 2.34}, "neighbours": {"Pb": "6 F at 2.34 to 2.72 Å [1 more F at 3.04 Å]", "In1": "6 F (2 at 2.07, 2 at 2.08 and 2 at 2.12 Å) [InF₆ octahedron, angles 84 to 96°]", "In2": "8 F at 2.65 to 2.91 Å", "F1": "2 In at 2.12 and 2.91 Å and 2 Pb at 2.50 and 2.63 Å", "F2": "2 In at 2.07 and 2.82 Å and 1 Pb at 2.72 Å", "F3": "2 In at 2.08 and 2.90 Å and 1 Pb at 2.39 Å", "F4": "2 Pb at 2.34 and 2.35 Å (110° apart) and 1 In at 2.65 Å"}, "shortest_distances_of_other_pairs_Å": {"Pb–Pb": 3.83, "In–In": 3.88, "Pb–In": 3.97}, "lowest_mixture_of_other_formulas": [{"formula": "Pb2InF7", "space_group": "P2_1/c", "share_of_atoms": 0.556, "formation_energy_eV_per_atom": -2.689, "structure_is_from": "the Materials Project"}, {"formula": "PbInF5", "space_group": "C2/c", "share_of_atoms": 0.389, "formation_energy_eV_per_atom": -2.722, "structure_is_from": "Alexandria"}, {"formula": "In", "space_group": "Cmce", "share_of_atoms": 0.056, "formation_energy_eV_per_atom": -0.019, "lies_below_the_elements_reference": true, "structure_is_by_analogy": true}], "energy_above_that_mixture_meV_per_atom": 64}, "structure": {"cell": {"a": 5.661, "b": 5.748, "c": 7.29, "alpha": 111.31, "beta": 108.65, "gamma": 94.26}, "sites": [["Pb", "2i", 0.2465, 0.7847, 0.5238], ["In", "1a", 0, 0, 0], ["In", "1e", 0.5, 0.5, 0], ["F", "2i", 0.0382, 0.0998, 0.7567], ["F", "2i", 0.0478, 0.6465, 0.8205], ["F", "2i", 0.3917, 0.1312, 0.163], ["F", "2i", 0.4211, 0.2088, 0.5999]], "relaxed_in": "r²SCAN", "before_relaxation": {"source": "a calculated one from the Alexandria database", "space_group": "P-1", "cell": {"a": 5.904, "b": 6.074, "c": 7.328, "alpha": 112.25, "beta": 109.27, "gamma": 96.77}, "sites": [["Pb", "2i", 0.2455, 0.7919, 0.5238], ["In", "1a", 0, 0, 0], ["In", "1e", 0.5, 0.5, 0], ["F", "2i", 0.0332, 0.1045, 0.7584], ["F", "2i", 0.0394, 0.6585, 0.8053], ["F", "2i", 0.3902, 0.1532, 0.1677], ["F", "2i", 0.4546, 0.2074, 0.621]]}}, "notes_on_the_results": {"notes": ["DFT reaches this structure both by itself and after a learned potential has taken the relaxation's first steps. No distortion of lower symmetry was looked for, except any that an order of spins or orbitals brings, so the crystal may be unstable against one.", "Through its 6 F, Pb shares edges with 2 Pb and 2 In, and corners with 6 In. Through its 6 F, In1 shares edges with 2 In, and corners with 8 Pb and 2 In (In–F–In 117°). Through its 8 F, In2 shares edges with 4 Pb and 2 In, and corners with 4 Pb and 2 In.", "No moments survive from a start with parallel spins.", "The band gap is indirect, from the zone-boundary point k = (0.5, 0.5, −0.5) to a point near k = (−0.5, 0.44, 0.26). At their nearest, the two edges' k-points lie 0.28 Å⁻¹ apart. The least direct gap lies at a point near k = (−0.5, 0.44, 0.28). Here k is in the reciprocal axes of the conventional cell."]}, "run_times": {"relaxation_and_ground_state": ["The learned potential PET-MAD, first guess at the structure, which DFT may not use (12 atoms): 23 s on 4 vCPUs (Intel Xeon).", "r²SCAN single point, 3 runs (12 atoms): from 7 s (36 k-points) to 23 s (48 k-points, spin-polarised) on 4 vCPUs (Intel Xeon), summing to 50 s.", "r²SCAN relaxation, 4 runs (12 atoms): from 6 s (36 k-points, 8 steps) to 14 s (48 k-points, 10 steps) on 16 vCPUs (Intel Xeon), summing to 36 s.", "r²SCAN single point with band energies (12 atoms, 48 k-points, bands at 204 k-points): 9 s on 16 vCPUs (Intel Xeon).", "r²SCAN single point with band energies, 2 runs (12 atoms, 48 k-points): 14 s (bands at 38 k-points) and 14 s (bands at 15 k-points) on 4 vCPUs (Intel Xeon).", "r²SCAN+SOC single point with band energies, 2 runs (12 atoms, 36 k-points): 10 s (bands at 15 k-points) and 14 s (with a search for the band edges over many further k-points) on 16 vCPUs (Intel Xeon).", "Together these used 25 vCPU-minutes."]}}